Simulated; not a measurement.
{"material": "Fe(110) on Li₃PO₄(110) (lithiophosphate structure)", "family": "metal films on oxides and halides", "design": {"metal": "Fe(110)", "substrate": "Li3PO4(110)"}, "interface": "Fe(110) on Li₃PO₄(110) (lithiophosphate structure)", "metal_structure": "bcc", "model": "A clean film on a clean face, at 0 K. It is strained to a common cell with at least six of its atoms to a layer, and never to a smaller one or a multiple of that, even where the two lattices match, so it usually meets the face at many different sites. The work of adhesion is the work to part them, or twice the metal's surface energy if that is less. The contact angle follows from it by the Young–Dupré equation.", "method": "r²SCAN+rVV10 with PAW at 450 eV, in the DFT code. The learned potential PET-MAD searched for the face's reconstruction and the film's placing, and DFT relaxed the lowest that it found, with the ceramic's lower half held and the film's outer layers rigid. There is no dipole correction. Each material's crystal and surface energy, and an insulator's band edges, were calculated once beforehand, and aren't among this design's timed runs.", "check_against_measurements": {"summary": "The work of adhesion was compared with published wetting, mostly read at second hand (Harding 1970, Ogino 1973, Li 1992, Gladkikh 2015, and others). Nearly all is of liquid drops, whose works were divided by 0.78, the median ratio of the liquids' measured tensions to the calculated surface energies. On 46 pairs, changes were 0.73 J/m² off, against 0.84 for predicting none, but changes of substrate alone were no better than predicting none, and Fe, Co and Ni on silica came out about 1 J/m² too low. So the least change is supported only for a change of metal. A single contact angle, fitted to all pairs, does better, at 0.60. Pairs that reacted in the laboratory were left out, though some are allowed here, such as Ti on MgO. The angle was not scored, and the height and the barrier are unchecked. Three pairs that were found later, on Y₂O₃ and BaTiO₃, were missed by 0.4 to 0.6 J/m², and leave those figures nearly as they are. Only 16 of the listed crystals were compared, so the rest are unchecked, as are films of Sb, Bi and compounds.", "properties": {"work of adhesion": {"bar": "missed, with an error in a change of 0.73 J/m² where at most 0.45 was allowed, and 73% of signs right where 80% were needed", "least_change_taken_as_resolved": "0.8 J/m²"}}, "failed": {"a work of adhesion's change between two substrates": "an error in a change of 0.68 J/m², against a bar of 0.45 and 0.60 for predicting no change"}}, "warnings": ["PET-MAD has no spin and distorts iron films, so this placing is little better than random. A defect left in the film can lower the work by about 0.25 J/m².", "The pair was screened for reactions by a potential with no spin, which can miss this metal's."], "work_of_adhesion_J_per_m2": 0.6, "work_to_part_J_per_m2": 0.6, "work_to_part_before_sides_relax_J_per_m2": 0.78, "work_to_part_by_PET_MAD_J_per_m2": 0.62, "given_back_as_sides_relax_J_per_m2": {"film": 0.08, "ceramic": 0.11}, "contact_angle_degrees": 142, "metal_surface_energy_J_per_m2": 2.84, "ceramic_surface_energy_mean_of_both_faces_J_per_m2": 0.68, "first_layer_above_highest_ceramic_atom_angstrom": 2.11, "first_layer_to_nearest_ceramic_atom": {"Fe–Li": {"least_angstrom": 2.65, "mean_angstrom": 2.88, "film_atoms": 13, "film_atoms_near_the_least": 8, "near_means_within_angstrom": 0.35}, "Fe–O": {"least_angstrom": 2.09, "mean_angstrom": 2.97, "film_atoms": 13, "film_atoms_near_the_least": 3, "near_means_within_angstrom": 0.35}, "Fe–P": {"least_angstrom": 3.45, "mean_angstrom": 3.94, "film_atoms": 13, "film_atoms_near_the_least": 5, "near_means_within_angstrom": 0.35}}, "in_the_top_angstrom_of_a_cell_of_the_bare_face": "3 Li and 3 O", "area_angstrom2": 76.8, "film_principal_strains": [0.0272, -0.0018], "angle_as_laid_between_film_shortest_in_plane_bond_and_face_shortest_repeat_degrees": 28.9, "k_mesh": [5, 2, 1], "electron_barrier_with_HSE06_edges_eV": 4.07, "ceramic_HSE06_gap_on_its_mesh_eV": 8.09, "barrier_range_over_the_middle_atoms_eV": 0.36, "barrier_definition": "The bulk's HSE06 conduction edge, lined up on the electrostatic potential at the slab's middle atoms, less the slab's r²SCAN+rVV10 Fermi level. The range is the span of those atoms' line-ups. That span is between single sites of a thin, relaxed slab, and isn't the mean's error. In 173 test designs the innermost atoms alone moved the mean by at most about 0.25 eV.", "bulk_HSE06_and_r2SCAN_edges_seconds_on_16_CPUs": 37, "crystals": ["Li₃PO₄ is indexed in Pmn21, with a = 6.056 Å, b = 5.193 Å, c = 4.814 Å, as DFT relaxed it. It started from the Crystallography Open Database's entry 9012500, which PET-MAD relaxed first."], "structure_relaxed_by_PET_MAD": {"cell_angstrom": [[0.0, 4.814, 0.0], [-15.956, 0.0, 0.0], [0.0, 0.0, 29.335]], "elements": ["Li", "Li", "O", "O", "Li", "Li", "O", "O", "Li", "Li", "O", "O", "P", "P", "O", "O", "O", "O", "P", "P", "O", "O", "Li", "Li", "O", "O", "Li", "Li", "O", "O", "Li", "Li", "Li", "Li", "O", "O", "Li", "Li", "O", "O", "Li", "Li", "O", "O", "P", "P", "O", "O", "O", "O", "P", "P", "O", "O", "Li", "Li", "O", "O", "Li", "Li", "O", "O", "Li", "Li", "Li", "Li", "O", "O", "Li", "Li", "O", "O", "Li", "Li", "O", "O", "P", "P", "O", "O", "O", "O", "P", "P", "O", "O", "Li", "Li", "O", "O", "Li", "Li", "O", "O", "Li", "Li", "Fe", "Fe", "Fe", "Fe", "Fe", "Fe", "Fe", "Fe", "Fe", "Fe", "Fe", "Fe", "Fe", "Fe", "Fe", "Fe", "Fe", "Fe", "Fe", "Fe", "Fe", "Fe", "Fe", "Fe", "Fe", "Fe", "Fe", "Fe", "Fe", "Fe", "Fe", "Fe", "Fe", "Fe", "Fe", "Fe", "Fe", "Fe", "Fe", "Fe", "Fe", "Fe", "Fe", "Fe", "Fe", "Fe", "Fe", "Fe", "Fe", "Fe", "Fe", "Fe"], "positions_angstrom": [[-0.429, 2.362, 5.5], [-8.407, 2.362, 5.5], [-0.697, 0.496, 5.542], [-8.675, 0.496, 5.542], [-6.888, 4.764, 5.764], [-14.866, 4.764, 5.764], [-6.638, 2.904, 5.896], [-14.616, 2.904, 5.896], [-3.347, 2.373, 6.387], [-11.325, 2.373, 6.387], [-3.081, 0.528, 6.429], [-11.059, 0.528, 6.429], [-1.663, 4.804, 6.629], [-9.641, 4.804, 6.629], [-1.699, 3.248, 6.589], [-9.677, 3.248, 6.589], [-6.134, 0.833, 7.226], [-14.112, 0.833, 7.226], [-6.155, 2.376, 7.259], [-14.133, 2.376, 7.259], [-4.726, 2.889, 7.559], [-12.704, 2.889, 7.559], [-4.468, 0.008, 7.633], [-12.446, 0.008, 7.633], [-1.143, 0.432, 8.03], [-9.121, 0.432, 8.03], [-1.027, 2.416, 8.252], [-9.005, 2.416, 8.252], [-7.118, 2.849, 8.376], [-15.096, 2.849, 8.376], [-7.283, 0.006, 8.583], [-15.261, 0.006, 8.583], [-3.927, 2.405, 9.32], [-11.905, 2.405, 9.32], [-4.097, 0.448, 9.508], [-12.075, 0.448, 9.508], [-2.206, 4.809, 9.596], [-10.184, 4.809, 9.596], [-2.061, 2.87, 9.834], [-10.039, 2.87, 9.834], [-6.733, 2.399, 10.225], [-14.711, 2.399, 10.225], [-6.485, 0.468, 10.342], [-14.463, 0.468, 10.342], [-5.052, 4.768, 10.616], [-13.03, 4.768, 10.616], [-5.071, 3.226, 10.638], [-13.049, 3.226, 10.638], [-1.558, 0.811, 11.202], [-9.542, 0.834, 11.214], [-1.577, 2.352, 11.207], [-9.555, 2.376, 11.219], [-0.142, 2.863, 11.492], [-8.122, 2.891, 11.504], [-7.88, 4.826, 11.596], [-15.856, 4.792, 11.59], [-4.568, 0.457, 12.0], [-12.543, 0.468, 11.997], [-4.399, 2.38, 12.187], [-12.36, 2.393, 12.185], [-2.53, 2.839, 12.325], [-10.498, 2.875, 12.347], [-2.711, 4.792, 12.53], [-10.69, 4.839, 12.531], [-7.341, 2.444, 13.249], [-15.281, 2.374, 13.197], [-7.525, 0.5, 13.491], [-15.461, 0.416, 13.488], [-5.609, -0.053, 13.502], [-13.559, -0.02, 13.512], [-5.445, 2.813, 13.778], [-13.374, 2.86, 13.767], [-2.132, 2.335, 14.157], [-10.166, 2.479, 14.268], [-1.893, 0.417, 14.346], [-9.923, 0.533, 14.368], [-0.468, 4.701, 14.577], [-8.484, 4.858, 14.609], [-0.484, 3.167, 14.543], [-8.478, 3.319, 14.655], [-4.885, 0.717, 15.08], [-12.876, 0.815, 15.128], [-4.891, 2.257, 15.106], [-12.962, 2.348, 15.158], [-3.491, 2.786, 15.414], [-11.626, 2.948, 15.632], [-3.235, 4.681, 15.664], [-11.238, 4.826, 15.72], [-7.939, 0.617, 15.955], [-15.883, 0.376, 15.954], [-7.739, 2.498, 16.127], [-15.85, 2.246, 16.028], [-5.865, 2.728, 16.234], [-14.074, 2.814, 16.137], [-6.149, 4.748, 16.278], [-14.098, 4.7, 16.194], [-4.654, 4.353, 18.467], [-3.119, 2.329, 18.12], [-2.213, 4.624, 18.404], [-7.15, 3.704, 18.539], [-5.596, 2.008, 18.117], [-9.439, 3.52, 18.28], [-8.188, 0.928, 18.067], [-11.737, 3.102, 18.092], [-10.679, 5.606, 18.361], [-14.275, 2.794, 18.114], [-13.058, 5.462, 18.412], [-16.714, 2.733, 18.329], [-15.688, 5.044, 18.15], [-4.228, 6.005, 19.924], [-3.207, 3.496, 20.071], [-1.843, 1.498, 19.948], [-6.628, 5.494, 19.857], [-5.633, 3.103, 20.102], [-9.192, 5.019, 20.033], [-8.17, 2.504, 19.983], [-11.737, 4.518, 20.03], [-10.534, 2.436, 19.987], [-14.273, 4.24, 19.942], [-12.914, 2.265, 19.977], [-16.638, 4.082, 20.048], [-15.33, 1.744, 19.958], [-4.378, 4.183, 21.817], [-3.151, 1.961, 21.817], [-1.923, 4.553, 21.817], [-6.833, 3.813, 21.817], [-5.605, 1.591, 21.817], [-9.288, 3.442, 21.817], [-8.06, 1.221, 21.817], [-11.742, 3.072, 21.817], [-10.515, 5.664, 21.817], [-14.197, 2.702, 21.817], [-12.97, 5.294, 21.817], [-16.652, 2.332, 21.817], [-15.424, 4.924, 21.817], [-3.764, 5.479, 23.835], [-2.537, 3.257, 23.835], [-1.31, 1.035, 23.835], [-6.219, 5.109, 23.835], [-4.992, 2.887, 23.835], [-8.674, 4.738, 23.835], [-7.446, 2.517, 23.835], [-11.129, 4.368, 23.835], [-9.901, 2.146, 23.835], [-13.583, 3.998, 23.835], [-12.356, 1.776, 23.835], [-16.038, 3.628, 23.835], [-14.811, 1.406, 23.835]]}, "structure_relaxed_by_DFT": {"cell_angstrom": [[0.0, 4.814, 0.0], [-15.956, 0.0, 0.0], [0.0, 0.0, 29.335]], "elements": ["Li", "Li", "O", "O", "Li", "Li", "O", "O", "Li", "Li", "O", "O", "P", "P", "O", "O", "O", "O", "P", "P", "O", "O", "Li", "Li", "O", "O", "Li", "Li", "O", "O", "Li", "Li", "Li", "Li", "O", "O", "Li", "Li", "O", "O", "Li", "Li", "O", "O", "P", "P", "O", "O", "O", "O", "P", "P", "O", "O", "Li", "Li", "O", "O", "Li", "Li", "O", "O", "Li", "Li", "Li", "Li", "O", "O", "Li", "Li", "O", "O", "Li", "Li", "O", "O", "P", "P", "O", "O", "O", "O", "P", "P", "O", "O", "Li", "Li", "O", "O", "Li", "Li", "O", "O", "Li", "Li", "Fe", "Fe", "Fe", "Fe", "Fe", "Fe", "Fe", "Fe", "Fe", "Fe", "Fe", "Fe", "Fe", "Fe", "Fe", "Fe", "Fe", "Fe", "Fe", "Fe", "Fe", "Fe", "Fe", "Fe", "Fe", "Fe", "Fe", "Fe", "Fe", "Fe", "Fe", "Fe", "Fe", "Fe", "Fe", "Fe", "Fe", "Fe", "Fe", "Fe", "Fe", "Fe", "Fe", "Fe", "Fe", "Fe", "Fe", "Fe", "Fe", "Fe", "Fe", "Fe"], "positions_angstrom": [[-0.429, 2.362, 5.5], [-8.407, 2.362, 5.5], [-0.697, 0.496, 5.542], [-8.675, 0.496, 5.542], [-6.888, 4.764, 5.764], [-14.866, 4.764, 5.764], [-6.638, 2.904, 5.896], [-14.616, 2.904, 5.896], [-3.347, 2.373, 6.387], [-11.325, 2.373, 6.387], [-3.081, 0.528, 6.429], [-11.059, 0.528, 6.429], [-1.663, 4.804, 6.629], [-9.641, 4.804, 6.629], [-1.699, 3.248, 6.589], [-9.677, 3.248, 6.589], [-6.134, 0.833, 7.226], [-14.112, 0.833, 7.226], [-6.155, 2.376, 7.259], [-14.133, 2.376, 7.259], [-4.726, 2.889, 7.559], [-12.704, 2.889, 7.559], [-4.468, 0.008, 7.633], [-12.446, 0.008, 7.633], [-1.143, 0.432, 8.03], [-9.121, 0.432, 8.03], [-1.027, 2.416, 8.252], [-9.005, 2.416, 8.252], [-7.118, 2.849, 8.376], [-15.096, 2.849, 8.376], [-7.283, 0.006, 8.583], [-15.261, 0.006, 8.583], [-3.927, 2.405, 9.32], [-11.905, 2.405, 9.32], [-4.097, 0.448, 9.508], [-12.075, 0.448, 9.508], [-2.206, 4.809, 9.596], [-10.184, 4.809, 9.596], [-2.061, 2.87, 9.834], [-10.039, 2.87, 9.834], [-6.733, 2.399, 10.225], [-14.711, 2.399, 10.225], [-6.485, 0.468, 10.342], [-14.463, 0.468, 10.342], [-5.052, 4.768, 10.616], [-13.03, 4.768, 10.616], [-5.071, 3.226, 10.638], [-13.049, 3.226, 10.638], [-1.562, 0.812, 11.203], [-9.543, 0.825, 11.198], [-1.581, 2.355, 11.212], [-9.556, 2.367, 11.215], [-0.145, 2.866, 11.489], [-8.123, 2.884, 11.486], [-7.883, 4.816, 11.587], [-15.855, 4.793, 11.597], [-4.563, 0.469, 11.993], [-12.539, 0.467, 11.991], [-4.423, 2.409, 12.227], [-12.373, 2.394, 12.203], [-2.531, 2.848, 12.328], [-10.503, 2.866, 12.332], [-2.702, 4.806, 12.555], [-10.683, 4.829, 12.538], [-7.349, 2.441, 13.24], [-15.287, 2.364, 13.213], [-7.509, 0.487, 13.423], [-15.441, 0.408, 13.46], [-5.614, 0.014, 13.511], [-13.55, -0.039, 13.509], [-5.524, 2.897, 13.811], [-13.441, 2.836, 13.767], [-2.133, 2.376, 14.19], [-10.129, 2.448, 14.236], [-1.847, 0.455, 14.356], [-9.892, 0.515, 14.312], [-0.428, 4.715, 14.577], [-8.452, 4.839, 14.558], [-0.461, 3.177, 14.561], [-8.455, 3.296, 14.609], [-4.878, 0.829, 15.079], [-12.83, 0.785, 15.091], [-4.92, 2.372, 15.136], [-12.917, 2.323, 15.128], [-3.521, 2.928, 15.349], [-11.555, 2.925, 15.452], [-3.22, 4.792, 15.643], [-11.183, 4.784, 15.662], [-7.905, 0.586, 15.893], [-15.81, 0.377, 15.944], [-7.752, 2.457, 16.098], [-15.825, 2.283, 16.077], [-5.852, 2.816, 16.324], [-13.957, 2.753, 16.212], [-6.128, 4.798, 16.176], [-14.009, 4.661, 16.163], [-4.494, 4.273, 18.46], [-3.247, 2.011, 18.384], [-2.108, 4.6, 18.512], [-6.964, 3.812, 18.491], [-5.736, 1.606, 18.401], [-9.386, 3.415, 18.505], [-8.246, 1.146, 18.371], [-11.812, 3.169, 18.344], [-10.675, 5.66, 18.496], [-14.303, 2.808, 18.269], [-13.136, 5.347, 18.576], [-16.793, 2.413, 18.588], [-15.676, 4.978, 18.204], [-3.905, 5.526, 20.422], [-2.677, 3.28, 20.428], [-1.452, 1.069, 20.446], [-6.363, 5.139, 20.413], [-5.133, 2.92, 20.395], [-8.813, 4.771, 20.418], [-7.59, 2.533, 20.41], [-11.285, 4.39, 20.428], [-10.044, 2.166, 20.432], [-13.743, 4.026, 20.405], [-12.489, 1.841, 20.411], [-16.16, 3.71, 20.421], [-14.957, 1.456, 20.358], [-4.519, 4.22, 22.418], [-3.291, 1.998, 22.418], [-2.064, 4.59, 22.418], [-6.974, 3.849, 22.418], [-5.746, 1.627, 22.418], [-9.428, 3.479, 22.418], [-8.201, 1.257, 22.418], [-11.883, 3.108, 22.418], [-10.656, 5.701, 22.418], [-14.338, 2.738, 22.418], [-13.11, 5.33, 22.418], [-16.793, 2.368, 22.418], [-15.565, 4.96, 22.418], [-3.905, 5.516, 24.437], [-2.678, 3.294, 24.437], [-1.45, 1.072, 24.437], [-6.36, 5.145, 24.437], [-5.132, 2.923, 24.437], [-8.814, 4.775, 24.437], [-7.587, 2.553, 24.437], [-11.269, 4.405, 24.437], [-10.042, 2.183, 24.437], [-13.724, 4.034, 24.437], [-12.497, 1.812, 24.437], [-16.179, 3.664, 24.437], [-14.952, 1.442, 24.437]]}, "run_times": ["search of a film's placings with PET-MAD (148 atoms): 141 s on 16 vCPUs (AMD EPYC).", "r²SCAN+rVV10 relaxation of a slab (148 atoms): 1,953 s on 60 vCPUs (Intel Xeon).", "r²SCAN+rVV10 relaxation of a slab, 4 runs (52 to 96 atoms): 68 to 791 s each on 16 vCPUs (AMD EPYC, Intel Xeon).", "r²SCAN+rVV10 levels of a slab (148 atoms): 109 s on 60 vCPUs (AMD EPYC)."]}